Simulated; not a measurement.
{"formula": "SrPbGeO4", "space_group": "P2_12_12_1", "property": "Pockels effect", "method": {"name": "r²SCAN perturbation theory for χ⁽²⁾, the Raman tensors, the Born charges and the vibrations at Γ, in a clamped cell at 0 K and at low optical frequency", "program": "The DFT code, with our own scripts for combining those by Veithen, Gonze and Ghosez's formula", "known_error": "In our tests on ten bulk crystals with gaps over 1.5 eV in r²SCAN, a main entry was typically 16% from the measured one and 0.6 to 1.3 times it, but three or four times off against films of AlN and GaN, and other entries were rougher."}, "notes": ["r is in Voigt's notation, with x, y and z along a, b and c. Symmetry gives the entries that aren't listed, and all change sign in the inverted crystal.", "Each largest value is over all polarisations of the light and directions of the field. The field's sense, which isn't given, is the one that makes r positive, and its parts' signs follow that.", "A field E changes the refractive index n by −n³rE/2.", "The values leave out spin–orbit coupling.", "The remaining notes are on the crystal's structure and ground state.", "The gap in r²SCAN is typically 20 to 30% too narrow, by our tests.", "With spin–orbit coupling a gap in r²SCAN is usually too narrow, so it needn't be nearer the real one than the gap without."], "values": {"largest_r_pm_per_V": 1.8, "largest_n3r_pm_per_V": 14.1, "largest_n3r_over_the_permittivity_along_the_field_pm_per_V": 0.76, "of_the_largest_r": {"light_polarised": "at θ = 90° from z and φ = 45° from x", "field": "along c", "electrons_part_pm_per_V": 0.4, "ions_part_pm_per_V": 1.4, "clamped_permittivity_along_the_field": 18.5, "vibrations_that_give_most": [{"frequency_cm-1": 73, "part_pm_per_V": 0.44, "kinetic_energy": "51% on Pb, 19% on O, 15% on Sr and 15% on Ge"}, {"frequency_cm-1": 200, "part_pm_per_V": 0.3, "kinetic_energy": "46% on O, 29% on Sr and 20% on Ge"}, {"frequency_cm-1": 188, "part_pm_per_V": -0.24, "kinetic_energy": "66% on O, 15% on Ge and 10% on Sr"}]}, "r_pm_per_V": {"r63": 1.8, "r41": 0.99, "r52": -0.45}, "electrons_parts_pm_per_V": {"r63": 0.4, "r41": 0.39, "r52": 0.4}, "ions_parts_pm_per_V": {"r63": 1.4, "r41": 0.6, "r52": -0.85}, "refractive_indices_for_light_polarised": {"along a": 1.971, "along b": 2.001, "along c": 2.008}}, "structure": {"cell": {"a": 6.008, "b": 7.323, "c": 9.966}, "sites": [["Sr", "4a", 0.0209, 0.2484, 0.2075], ["Pb", "4a", 0.0681, 0.4371, 0.592], ["Ge", "4a", 0.0247, 0.9634, 0.587], ["O", "4a", 0.0458, 0.5607, 0.0693], ["O", "4a", 0.1075, 0.7374, 0.5499], ["O", "4a", 0.2114, 0.4898, 0.8082], ["O", "4a", 0.2493, 0.9455, 0.1738]], "relaxed_in": "r²SCAN", "starting_structure": "a calculated one from the Materials Project"}, "ground_state": {"method": "r²SCAN", "program": "dft", "energy_above_hull_meV_per_atom": 0, "magnetic_order": "none"}, "notes_on_the_results": {"notes": ["The electrons' response keeps r²SCAN's own gap, which is about 4.1 eV on its k-mesh, though a mesh can miss the band edges. The cell is clamped, as above its acoustic resonances, so the part that a piezoelectric strain adds is left out.", "The product n³r is largest for about the same light and field as r.", "The ratio of n³r to the clamped permittivity along the field is largest for about the same light and field as r."]}, "run_times": {"this_property": ["r²SCAN DFPT Raman tensors and χ⁽²⁾ with their ground state (28 atoms, 18 k-points, 60-point k-mesh for the density and further k-points of its own for the field's response): 6.5 min on 16 vCPUs (Intel Xeon).", "r²SCAN DFPT Γ-point phonons, permittivity and Born charges with their ground state (28 atoms, 24 k-points, further k-points of its own for the field's response): 2.1 min on 16 vCPUs (Intel Xeon).", "Together these used 2.3 vCPU-hours."]}}